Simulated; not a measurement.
{"material": "Pm-3m PaIr₃(111) on P6₃/mmc Ti₃Al(0001)", "family": "joints between two conductors", "design": {"substrate": "Ti3Al", "film": "PaIr3", "fit": 1}, "method": "One abrupt interface between two stoichiometric slabs in vacuum, at 0 K, with the film strained to the substrate. Indices are on the axes of each space group's standard setting. Each crystal was relaxed beforehand in r²SCAN+rVV10 in VASP. The learned potential PET-MAD ranked its faces and endings, and with D3 chose the arrangement, and but for magnetic metals and some other magnets set the film's thinning and inner displacements and each slab's far face, which DFT holds as they are. r²SCAN+rVV10 in our DFT code (PAW, 480 eV, dipole correction) relaxed up to 6 Å on each side of the interface, and the same atoms of each slab alone, for up to three pairs of endings. The values are those of the pair with the highest work of separation less the cost of its two cuts, which is the potential's less what the bare slabs gain in DFT.", "check_against_measurements": {"summary": "The works were compared with published values for 30 pairs. The 6 pairs of solid elements, whose values rest on estimated surface energies, were 0.27 J/m² off (root mean square), but the 24 of a metal on a carbide, nitride or boride, mostly measured as liquid drops and then raised by 28% (the median by which the solid metals' calculated surface energies exceed their liquids' measured surface tensions), were 1.3 J/m² too high on average, and their differences hardly beat predicting none (1.15 against 1.26 J/m²). The work functions of 41 faces, nearly all of elements, were 0.31 eV off, and 0.11 eV too low on average. Works between other compounds, and the distance, are unchecked. About a fifth of the library was added after this comparison: most of its magnets, ordered alloys and semimetals, every crystal of over 24 atoms, and those with Pr, Nd or a noble gas.", "properties": {"work of separation": {"bar": "missed, with an error in a change of 1.18 J/m², against a bar of 0.45 and 1.44 for predicting no change", "least_change_taken_as_resolved": "1.45 J/m²"}, "contact potential": {"bar": "missed, with an error in a change of 0.41 eV, against a bar of 0.30 and 0.82 for predicting no change", "least_change_taken_as_resolved": "0.45 eV"}}}, "warnings": ["Nothing tests how far the two crystals would react in time, or whether this interface could be grown. Other faces, endings or oxygen contents can give very different values."], "substrate": {"formula": "Ti3Al", "space_group": "P6_3/mmc", "lattice_lengths_A": [5.74, 5.74, 4.624], "face": "(0001)", "cells_in_the_ending": 1, "outer_planes_before_relaxing": "Ti₃Al, Ti₃Al at 2.3 Å", "on_the_relaxed_bare_face": "each element's outermost atom lies at a depth of 0.0 Å for Al and 0.1 Å for Ti", "bare_work_function_eV": 4.36}, "film": {"formula": "PaIr3", "space_group": "Pm-3m", "lattice_lengths_A": [4.049, 4.049, 4.049], "face": "(111)", "cells_in_the_ending": 1, "outer_planes_before_relaxing": "PaIr₃, PaIr₃ at 2.3 Å", "on_the_relaxed_bare_face": "each element's outermost atom lies at a depth of 0.0 Å for Pa and 0.2 Å for Ir", "note": "The lattice lengths are the unstrained crystal's, and the bare levels the strained film's.", "bare_work_function_eV": 4.46}, "fit": "1 cell of PaIr₃(111) on 1 of Ti₃Al(0001), with [1-10] along [11-20], in 28.5 Å² and 40 atoms; the film is strained by +0.2% and +0.2% in the plane and −0.1% along its normal", "values": {"work_of_separation_J_per_m2": 5.13, "shortest_distance_across_A": 2.57, "contact_potential_eV": 0.11}, "standard_errors": {}, "definitions": {"work_of_separation_J_per_m2": "The energy to part the interface into two relaxed slabs, with the film still strained.", "shortest_distance_across_A": "The shortest distance between an atom of the substrate and one of the film.", "contact_potential_eV": "The film's work function less the substrate's, on the bare faces that join."}, "search": ["the learned potential PET-MAD, with D3's dispersion, relaxed 32 placings, and has a work of separation of 5.42 J/m² for this one", "Ti₃Al ends, before relaxing and in one cell of its face, in Ti₃Al, Ti₃Al at 2.3 Å", "PaIr₃ ends, before relaxing and in one cell of its face, in PaIr₃, PaIr₃ at 2.3 Å"], "other_endings": [], "bonding": "shortest distance across 2.57 Å (Ir–Ti, the film's atom first); contacts within 1.17 times their covalent radii and 0.7 Å of both atoms' shortest: Ir–Ti 24.5 per nm² at 2.57–2.86 Å, Ir–Al 7.0 per nm² at 2.74–2.75 Å, Pa–Ti 7.0 per nm² at 2.99–3.00 Å, Pa–Al 3.5 per nm² at 3.06 Å", "structure": {"cell_A": [[5.74, 0.0, 0.0], [-2.87, 4.971, 0.0], [0.0, 0.0, 34.56]], "symbols": "Ti Ti Ti Al Ti Ti Ti Al Ti Ti Ti Al Ti Ti Ti Al Ti Ti Ti Al Pa Ir Ir Ir Pa Ir Ir Ir Pa Ir Ir Ir Pa Ir Ir Ir Pa Ir Ir Ir", "substrate_atoms": 20, "positions_from_the_learned_potential_A": [[1.52, 0.87, 6.9], [2.87, 3.21, 6.9], [4.21, 0.88, 6.89], [-0.0, 3.31, 6.79], [1.42, 4.13, 9.12], [0.0, 1.68, 9.12], [-1.41, 4.13, 9.13], [2.87, 1.66, 9.18], [1.46, 0.85, 11.46], [2.87, 3.28, 11.46], [4.28, 0.85, 11.46], [-0.0, 3.31, 11.46], [1.42, 4.1, 13.77], [0.0, 1.67, 13.74], [-1.41, 4.1, 13.77], [2.87, 1.64, 13.77], [1.42, 0.8, 15.96], [2.87, 3.24, 16.26], [4.33, 0.8, 15.96], [0.0, 3.24, 16.01], [2.87, 3.34, 27.77], [4.32, 0.87, 27.7], [1.43, 0.86, 27.7], [-0.01, 3.34, 27.69], [2.87, 0.03, 25.47], [1.45, 2.53, 25.37], [-1.44, 2.53, 25.37], [0.0, 0.02, 25.37], [0.01, 1.69, 23.05], [-1.43, 4.18, 23.05], [1.44, 4.18, 23.05], [2.88, 1.69, 23.05], [2.88, 3.34, 20.67], [4.32, 0.86, 20.72], [1.43, 0.86, 20.71], [0.01, 3.34, 20.7], [2.88, 0.03, 18.51], [1.38, 2.45, 18.22], [-1.37, 2.45, 18.22], [0.01, 0.05, 18.24]], "relaxed_positions_A": [[1.52, 0.87, 6.9], [2.87, 3.21, 6.9], [4.21, 0.88, 6.89], [-0.0, 3.31, 6.79], [1.42, 4.13, 9.12], [0.0, 1.68, 9.12], [-1.41, 4.13, 9.13], [2.87, 1.66, 9.18], [1.46, 0.85, 11.46], [2.87, 3.28, 11.46], [4.28, 0.85, 11.46], [0.0, 3.31, 11.46], [1.42, 4.11, 13.79], [-0.0, 1.68, 13.74], [-1.42, 4.11, 13.79], [2.87, 1.64, 13.78], [1.41, 0.77, 15.99], [2.87, 3.18, 16.31], [4.33, 0.77, 15.99], [-0.0, 3.21, 16.04], [2.87, 3.35, 27.77], [4.32, 0.88, 27.71], [1.43, 0.88, 27.7], [-0.01, 3.35, 27.7], [2.87, 0.04, 25.48], [1.45, 2.54, 25.37], [-1.44, 2.54, 25.37], [0.01, 0.03, 25.37], [0.01, 1.71, 23.06], [-1.43, 4.19, 23.06], [1.44, 4.19, 23.06], [2.88, 1.7, 23.05], [2.88, 3.35, 20.69], [4.33, 0.88, 20.74], [1.43, 0.88, 20.74], [0.01, 3.34, 20.72], [2.88, 0.05, 18.51], [1.39, 2.47, 18.29], [-1.37, 2.47, 18.29], [0.01, 0.05, 18.28]], "largest_force_eV_per_A": 0.025}, "run_times": ["structure search with the learned potential PET-MAD and D3 (40 atoms): 136 s on 16 vCPUs (AMD EPYC).", "r²SCAN+rVV10 relaxation of a slab in our DFT code, 2 runs (20 to 40 atoms): 183 to 542 s each on 16 vCPUs (AMD EPYC, Intel Xeon).", "r²SCAN+rVV10 single point of a slab in our DFT code, 2 runs (20 to 40 atoms): 88 to 498 s each on 16 vCPUs (AMD EPYC, Intel Xeon).", "r²SCAN+rVV10 relaxation of a slab in our DFT code (20 atoms): 43 s on 16 vCPUs (Intel Xeon).", "r²SCAN+rVV10 single point of a slab in our DFT code (20 atoms): 22 s on 16 vCPUs (AMD EPYC)."]}